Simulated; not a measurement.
{"formula": "MnSn2TaO8", "space_group": "Cmmm", "property": "band gap and magnetic moments under pressure", "method": {"name": "r²SCAN+U (U = 1.7 eV on Mn), from cells of slightly less and more volume with the shape and atoms relaxed, at 0 K", "program": "dft", "known_error": "In our tests of r²SCAN on nine mostly stiff crystals without moments, the gap's dE/d ln V was on average 1.0 eV from the measured one and its dE/dP 7 meV per GPa, though a soft crystal's error per GPa can be many times that, and those tests say nothing of a magnet's slopes."}, "notes": ["The slopes leave out spin–orbit coupling, which can change them.", "The remaining notes are on the crystal's structure and ground state.", "In our tests on oxides, the gap in r²SCAN with a U missed measured ones by 0.5 eV on average, and was about as often too wide as too narrow.", "r²SCAN+U can choose the wrong magnetic order, or give one to a crystal that really has none."], "caution": "Some of these results are doubtful; see the notes after them.", "values": {"gap_slope_with_pressure_meV_per_GPa": null, "gap_slope_with_log_volume_eV": null, "least_direct_gap_slope_with_log_volume_eV": -3.71, "log_moment_slope_with_log_volume": 0.22, "hydrostatic_bulk_modulus_GPa": 216}, "structure": {"cell": {"a": 6.568, "b": 6.686, "c": 6.328}, "sites": [["Mn", "2a", 0, 0, 0], ["Sn", "4l", 0, 0.5, 0.2468], ["Ta", "2d", 0, 0, 0.5], ["O", "4g", 0.2942, 0, 0], ["O", "4h", 0.3019, 0, 0.5], ["O", "8n", 0, 0.1937, 0.2633]], "relaxed_in": "r²SCAN+U (U = 1.7 eV on Mn)", "starting_structure": "a calculated one from the Alexandria database"}, "ground_state": {"method": "r²SCAN+U", "program": "dft", "energy_above_hull_meV_per_atom": 32, "band_gap_eV": 0.9, "band_gap_with_spin_orbit_eV": 0.9, "magnetic_order": "antiferromagnetic"}, "notes_on_the_results": {"notes": ["With 2% less and more volume (steps of 0.02 in ln V), and the shape and atoms relaxed, in the same magnetic order, the pressure changes by +4.53 and −4.11 GPa, which is a bulk modulus of 216 GPa. Each 1% of volume changes a by 0.36%, b by 0.39% and c by 0.26%.", "The r²SCAN+U gap changes by +50 meV when squeezed and by −60 meV when stretched. Those make no single slope. The squeezed side alone gives a dE/d ln V of −2.52 eV and the stretched side −3.00, and neither counts as a result.", "The least direct gap changes by +71 meV when squeezed and by −77 meV when stretched, so its dE/d ln V is −3.71 eV and its dE/dP is 17.2 meV per GPa.", "The integral of the spin density's size, which is 0.35 μB per atom, changes by −0.42% when squeezed and by +0.47% when stretched, so d ln m/d ln V is 0.22.", "A small strain leads to a lower energy, so the structure may be unstable, and these results are for it with its symmetry kept."]}, "run_times": {"this_property": ["r²SCAN+U relaxation in a fixed cell, 7 runs (24 atoms, 128 k-points, spin-polarised): from 28 s (2 steps) to 57 s (5 steps) on 16 vCPUs (AMD EPYC), summing to 5.7 min.", "r²SCAN+U single point with band energies, 3 runs (24 atoms, 128 k-points, spin-polarised): from 26 s (bands at 39 k-points) to 31 s (bands at 52 k-points) on 16 vCPUs (AMD EPYC), summing to 85 s.", "Together these used 1.9 vCPU-hours."]}}